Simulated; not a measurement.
{"material": "amorphous Hf₃₁Al₂₉Ti₂₆Ta₁₄ oxide", "family": "amorphous high-κ oxides", "design": {"base": "Al", "second": "Ta", "second_percent": 14, "third": "Ti", "third_percent": 26, "fourth": "Hf", "fourth_percent": 31, "nitrogen": 0}, "nominal_atomic_percent": {"Al": 9.91, "Hf": 10.6, "O": 65.81, "Ta": 4.79, "Ti": 8.89}, "method": "One cell of this glass, which learned potentials quenched from the melt and DFT then relaxed. One cell's values scatter about the glass's. Springs kept the hot anions from pairing. So fast a quench leaves more disorder than a real glass has, and the composition may really crystallise or unmix. VASP then calculated the cells in r²SCAN+rVV10 at one k-point, without spin. A cell counts as relaxed if no force is over 0.15 eV/Å. A learned potential proposes how the ions follow a strain or a field, and directions in which it slides are pinned. That can leave one cell's modulus a fifth too high. The moduli are Voigt's averages, an upper bound. Neighbours are counted within 1.32 times the cation's usual distance to its three nearest anions, and their means are over the cations. The mean bond length averages each kind of bond's median. The formation energy is from the elements' crystals and molecules, whose runs had their own cutoff and k-meshes, with no correction. The electrons' responses are plain r²SCAN's. The spectrum is of independent electrons on a finer mesh, with the empty bands raised by HSE06's shift. Tauc's line is fitted where α is 30,000 to 200,000 per cm, and no gap is given where it ends well below the cells' lowest transitions. The index is at 633 nm, from ε∞ in a finite field, with that spectrum's dispersion.", "check_against_measurements": {"summary": "Against measurements on dense films and bulk glasses of oxides and oxynitrides, this method's mean error, and its root-mean-square error in a change, were: density 1% low and 5% (45 cases); Young's modulus 18% low and 21% (29 cases); index 1% high and 3% (34 cases); dielectric constant κ 3% low and 37% (76 cases); Tauc gap 13% low and 23% (31 cases, and 1 with no value). Over amorphous materials of all sorts, they were 1% high and 2% for 50 bond lengths, and 1% high and 13% for 53 coordination numbers. No formation energy or thermal conductivity was compared.", "properties": {"density": {"bar": "met", "least_change_taken_as_resolved": "12%"}, "Young's modulus": {"bar": "missed, with an error in a change of 21% (23% among films), against a bar of 11% and 64% for predicting no change", "least_change_taken_as_resolved": "26%"}, "refractive index": {"bar": "missed, with an error in a change of 4.1% among films, against a bar of 3.5% and 19% for predicting no change", "least_change_taken_as_resolved": "7%"}, "dielectric constant κ": {"bar": "missed, with an error in a change of 37% (45% among films), against a bar of 15% and 90% for predicting no change", "least_change_taken_as_resolved": "57%"}, "Tauc gap": {"bar": "missed, with an error in a change of 23%, against a bar of 9% and 39% for predicting no change", "least_change_taken_as_resolved": "26%"}, "mean bond length": {"bar": "missed, with an error in a change of 2.7% among films, against a bar of 2% and 22% for predicting no change", "least_change_taken_as_resolved": "4%"}, "mean coordination number": {"bar": "missed, with an error in a change of 13% (15% among films), against a bar of 10% and 69% for predicting no change", "least_change_taken_as_resolved": "17%"}}}, "atoms_in_the_cell": {"Al": 10, "Hf": 11, "O": 65, "Ta": 4, "Ti": 9}, "density_g_per_cm3": 6.293, "youngs_modulus_gpa": 150.845, "mean_coordination": 5.765, "mean_bond_length_angstrom": 1.98, "formation_energy_ev_per_atom": -3.372, "static_dielectric_constant": 18.077, "refractive_index": 2.076, "tauc_gap_ev": 4.481, "bulk_modulus_gpa": 88.414, "shear_modulus_gpa": 62.043, "electronic_dielectric_constant": 4.153, "hse06_gap_between_levels_at_gamma_ev": 4.571, "failures": [], "structure_from_the_learned_potential": {"cubic_cell_side_angstrom": 10.632, "positions_angstrom": {"Al": [[6.127, 5.33, 1.123], [1.094, 0.179, 0.853], [10.461, 3.367, 0.748], [0.9, 2.569, 9.119], [10.018, 6.436, 5.032], [6.863, 5.75, 4.792], [10.54, 1.195, 4.14], [0.816, 10.606, 8.365], [9.884, 9.339, 6.046], [6.129, 0.414, 2.331]], "Hf": [[4.251, 6.813, 2.978], [5.948, 2.888, 10.126], [0.754, 5.726, 2.283], [7.027, 8.695, 4.83], [3.48, 9.727, 6.484], [3.917, 10.24, 10.315], [8.499, 1.166, 7.853], [8.13, 8.113, 8.516], [5.73, 1.024, 5.243], [6.183, 5.385, 8.118], [2.891, 10.365, 3.129]], "O": [[8.196, 8.897, 6.501], [1.449, 4.172, 1.198], [7.491, 4.474, 3.803], [2.89, 0.678, 1.174], [5.056, 4.866, 2.49], [10.153, 0.148, 6.982], [5.365, 3.359, 8.189], [8.24, 3.283, 7.783], [0.11, 7.821, 5.867], [2.943, 3.703, 6.543], [8.281, 6.802, 4.946], [4.614, 0.836, 3.318], [4.157, 9.499, 8.432], [5.221, 2.923, 4.759], [1.011, 1.96, 0.343], [4.16, 5.785, 8.182], [7.534, 10.589, 1.228], [5.335, 9.896, 1.131], [4.24, 1.07, 6.675], [0.314, 6.946, 0.691], [1.6, 9.307, 7.399], [7.266, 3.989, 0.967], [0.754, 0.472, 2.757], [6.553, 2.141, 2.511], [6.855, 10.394, 3.829], [1.69, 9.944, 9.98], [3.518, 7.671, 6.739], [7.486, 1.715, 9.67], [10.147, 7.825, 8.402], [9.091, 2.069, 3.757], [9.177, 2.128, 1.072], [2.578, 6.6, 1.75], [5.383, 9.553, 5.707], [0.587, 5.2, 4.3], [2.937, 2.863, 2.848], [9.892, 10.042, 4.382], [9.948, 5.113, 6.344], [3.443, 5.875, 4.532], [8.248, 10.095, 9.0], [10.314, 3.918, 9.714], [5.931, 7.155, 4.189], [1.996, 1.296, 8.118], [5.954, 7.049, 1.549], [0.377, 3.295, 7.52], [5.722, 4.991, 10.085], [10.241, 1.155, 9.193], [7.866, 7.987, 10.529], [3.87, 8.144, 10.527], [10.557, 7.417, 3.317], [8.325, 8.576, 2.598], [1.509, 9.097, 1.807], [5.8, 5.404, 6.156], [4.578, 1.344, 9.463], [2.35, 10.412, 4.989], [1.728, 5.846, 6.756], [6.074, 7.462, 8.427], [0.812, 2.43, 4.988], [10.026, 10.044, 0.873], [7.346, 1.096, 6.296], [2.099, 7.208, 9.145], [9.731, 4.431, 2.023], [3.819, 8.686, 3.294], [8.186, 5.923, 8.361], [2.63, 3.265, 9.443], [4.558, 2.825, 0.945]], "Ta": [[3.619, 2.465, 7.972], [1.035, 4.034, 5.905], [8.202, 3.251, 2.619], [10.197, 9.142, 2.647]], "Ti": [[2.701, 2.752, 1.045], [6.994, 8.591, 1.229], [1.859, 7.748, 0.35], [9.431, 4.495, 8.102], [1.093, 7.525, 7.582], [3.579, 5.818, 6.327], [8.715, 0.624, 0.086], [4.123, 7.598, 8.745], [4.767, 3.045, 3.048]]}}, "structure_relaxed_by_dft": {"cubic_cell_side_angstrom": 10.532, "positions_angstrom": {"Al": [[6.077, 5.299, 1.16], [1.023, 0.123, 0.887], [10.307, 3.292, 0.737], [0.882, 2.391, 9.0], [9.977, 6.324, 4.949], [6.829, 5.727, 4.723], [10.316, 0.946, 4.541], [0.834, 10.201, 8.375], [9.84, 9.192, 6.235], [5.946, 0.451, 2.274]], "Hf": [[4.201, 6.83, 3.049], [5.979, 2.905, 10.072], [0.784, 5.604, 2.277], [7.196, 8.661, 4.655], [3.577, 9.548, 6.173], [3.823, 10.085, 10.179], [8.588, 1.52, 7.658], [8.08, 8.294, 8.412], [5.757, 1.059, 5.132], [6.342, 5.308, 8.027], [2.76, 10.274, 3.162]], "O": [[8.09, 8.823, 6.45], [1.41, 4.151, 1.032], [7.471, 4.387, 3.855], [2.795, 0.659, 1.162], [4.995, 4.885, 2.517], [10.013, 0.453, 6.362], [5.29, 3.334, 8.161], [7.906, 3.699, 7.726], [0.137, 7.631, 5.906], [2.906, 3.538, 6.532], [8.264, 6.731, 4.885], [4.478, 0.847, 3.294], [4.126, 9.376, 8.262], [5.053, 2.945, 4.768], [0.912, 1.873, 0.362], [4.244, 5.693, 8.108], [7.243, 0.035, 1.035], [5.082, 9.711, 1.252], [4.26, 0.996, 6.592], [0.255, 6.882, 0.727], [1.742, 9.28, 7.128], [7.185, 3.939, 1.061], [0.594, 0.281, 2.952], [6.43, 2.136, 2.617], [6.802, 10.363, 3.692], [1.678, 9.678, 9.956], [3.398, 7.483, 6.675], [7.637, 1.982, 9.509], [10.128, 8.772, 8.1], [8.975, 1.909, 3.869], [9.039, 2.046, 1.106], [2.573, 6.56, 1.765], [5.535, 9.5, 5.621], [0.67, 5.091, 4.277], [2.818, 2.929, 2.776], [9.543, 9.59, 4.39], [9.875, 5.007, 6.263], [3.492, 5.727, 4.53], [7.992, 10.284, 8.759], [10.176, 3.786, 9.577], [5.937, 7.157, 4.12], [2.012, 1.12, 8.172], [5.828, 7.018, 1.508], [0.106, 3.005, 7.38], [5.836, 5.005, 9.972], [10.178, 0.944, 9.02], [7.78, 8.081, 10.398], [3.827, 7.981, 10.345], [10.456, 7.251, 3.316], [8.158, 8.449, 2.538], [1.496, 8.987, 1.812], [5.79, 5.364, 6.1], [4.65, 1.257, 9.42], [2.319, 0.054, 5.001], [1.779, 5.649, 6.701], [6.104, 7.421, 8.292], [0.824, 2.374, 4.847], [9.864, 9.939, 0.863], [7.303, 1.338, 6.251], [1.873, 7.114, 9.017], [9.67, 4.321, 2.07], [3.553, 8.58, 3.819], [8.378, 6.155, 8.308], [2.576, 3.146, 9.367], [4.525, 2.807, 0.947]], "Ta": [[3.66, 2.269, 7.941], [1.007, 3.87, 5.848], [8.156, 3.105, 2.7], [10.07, 8.984, 2.634]], "Ti": [[2.649, 2.728, 0.951], [6.841, 8.554, 1.211], [1.8, 7.651, 0.314], [9.385, 4.615, 8.046], [1.45, 7.438, 7.279], [3.655, 5.474, 6.301], [8.571, 0.596, 10.499], [4.234, 7.512, 8.595], [4.631, 3.076, 3.057]]}}, "run_times": ["melt and quench on the learned potential PET-MAD-S 1.6 (with VASP's single points, to correct its pressure), 6 runs (97 to 102 atoms): 4,539 to 9,510 s each on 4 vCPUs (AMD EPYC).", "r²SCAN+rVV10 relaxation in VASP, 6 runs (97 to 102 atoms): 413 to 7,412 s each on 16 vCPUs (AMD EPYC, Intel Xeon).", "r²SCAN response to a field in VASP, 4 runs (97 to 102 atoms): 606 to 1,368 s each on 16 vCPUs (AMD EPYC, Intel Xeon).", "r²SCAN+rVV10 force constants in VASP, 4 runs (97 to 102 atoms): 380 to 541 s each on 16 vCPUs (AMD EPYC).", "r²SCAN+rVV10 elastic constants in VASP, 6 runs (97 to 102 atoms): 686 to 1,830 s each on 16 vCPUs (AMD EPYC, Intel Xeon).", "HSE06 levels in VASP, 4 runs (97 to 102 atoms): 110 to 207 s each on 16 vCPUs (AMD EPYC, Intel Xeon).", "r²SCAN optical spectrum in VASP, 4 runs (97 to 102 atoms): 410 to 881 s each on 16 vCPUs (AMD EPYC)."]}